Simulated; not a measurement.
{"formula": "CoFeF5", "space_group": "Immm", "property": "surface energy and band edges", "of": {"face": "(1 0 2)", "terminations": ["CoFeF4 (out of CoFeF5), with CoFeF5 at 1.33 Å beneath it as cut", "F (out of CoFeF5), with CoFeF5 at 1.30 Å beneath it as cut"]}, "method": {"name": "r²SCAN+U (U = 2.3 eV on Co and 2.5 eV on Fe) on a slab", "program": "dft"}, "notes": ["The cut shares one plane's atoms unevenly between the two sides, and a face that ends in a whole plane can have very different values.", "The cut breaks 8.8 Co–F (1.92 to 2.32 Å) and 7.3 Fe–F (1.87 to 1.95 Å) bonds per nm², for the two new faces together.", "The slab's two sides differ, so its energy and stress are their means, and any pair of numbers is in the order of the terminations.", "The slab is bare and stoichiometric. A learned potential (PET-OMat) chose its cut and starting positions, from which r²SCAN+U relaxed it, with its middle held.", "The remaining notes are on the crystal's structure and ground state.", "In our tests on five chlorides and bromides, the gap in r²SCAN with a U was up to 1.5 eV too narrow. We have tested no fluoride, whose gap may be several eV too narrow.", "r²SCAN+U can choose the wrong magnetic order, or give one to a crystal that really has none."], "caution": "Some of these results are doubtful; see the notes after them.", "values": {"mean_surface_energy_J_per_m2": null, "ionisation_energy_eV": null, "electron_affinity_eV": null}, "structure": {"cell": {"a": 3.742, "b": 6.35, "c": 7.683}, "sites": [["Co", "2a", 0, 0, 0], ["Fe", "2c", 0.5, 0.5, 0], ["F", "2d", 0.5, 0, 0.5], ["F", "4h", 0, 0.3074, 0.5], ["F", "4i", 0, 0, 0.2495]], "relaxed_in": "r²SCAN+U (U = 2.3 eV on Co and 2.5 eV on Fe)", "starting_structure": "a calculated one from the Alexandria database", "slab": {"atoms": 168, "thickness_A": 16.1, "surface_cell": {"a": 10.73, "b": 12.7, "gamma": 88.8}}}, "ground_state": {"method": "r²SCAN+U", "program": "dft", "energy_above_hull_meV_per_atom": 76, "magnetic_order": "antiferromagnetic"}, "notes_on_the_results": {"notes": ["The slab, or the cell that it's set against, may not have kept the crystal's state of spins and orbitals, since the slab has under a quarter of that cell's gap. So its figures are unreliable, and none is given as a value.", "In the slab's middle, the orbitals that have a U started from the crystal's own filling. Near its faces they went on from a thinner slab's, which had started from that too. The free atoms were slightly shaken. Some or all of the outer Co and Fe ions ended in another filling than the crystal's. The outer ions' other fillings weren't searched, and one may lie lower.", "The remaining notes are on the crystal's structure and ground state.", "In its magnetic order, a distortion strains the crystal by up to 1.5% and shifts atoms by up to 0.06 Å, which is averaged out in the structure that is given."], "on_the_method": {"known_error": "None applies, since it gives no value."}}, "run_times": {"this_property": ["The learned potential PET-OMat, first guess at the structure, which DFT may not use (14 atoms): 11 s on 4 vCPUs (Intel Xeon).", "The learned potential PET-OMat, screening and relaxations of candidate slabs, 5 runs: from 12 s (at most 96 atoms) to 8.7 min (at most 96 atoms, 12 faces) on 16 vCPUs, summing to 17 min.", "r²SCAN+U single point, 8 runs (spin-polarised): from 13 s (14 atoms, 72 k-points) to 33 min (112 atoms, 30 k-points, cell with vacuum) on 16 vCPUs, summing to 69 min.", "r²SCAN+U single point, 2 runs (14 atoms, spin-polarised): 30 s (66 k-points) and 30 s (63 k-points) on 4 vCPUs.", "r²SCAN+U single point, 2 runs (168 atoms, 30 k-points, spin-polarised, cell with vacuum): 39 min to 3.4 h each on 32 vCPUs (Intel Xeon).", "r²SCAN+U single point, unfinished (112 atoms, 48 k-points, spin-polarised, cell with vacuum): 73 min on 32 vCPUs (Intel Xeon).", "r²SCAN+U relaxation in a fixed cell, 7 runs (spin-polarised): from 26 s (14 atoms, 72 k-points, 7 steps) to 43 min (112 atoms, 4 k-points, cell with vacuum, 20 steps) on 16 vCPUs, summing to 99 min.", "r²SCAN+U relaxation in a fixed cell (168 atoms, 12 k-points, spin-polarised, cell with vacuum, 10 steps): 76 min on 32 vCPUs (Intel Xeon).", "r²SCAN+U single point with band energies (70 atoms, 9 k-points, bands at 20 k-points, spin-polarised, cell with vacuum): 4.4 min on 16 vCPUs (Intel Xeon).", "r²SCAN+U single point with band energies (168 atoms, 30 k-points, bands at 14 k-points, spin-polarised, cell with vacuum): 49 min on 32 vCPUs (Intel Xeon).", "r²SCAN+U single point with band energies (14 atoms, 45 k-points, bands at 1 k-point, spin-polarised): 12 s on 4 vCPUs (Intel Xeon).", "r²SCAN+U single point, with its SCF unconverged, 2 runs (168 atoms, 4 k-points, spin-polarised, cell with vacuum): 59 min to 1.8 h each on 32 vCPUs (Intel Xeon).", "r²SCAN+U single point, out of memory (168 atoms, 4 k-points, spin-polarised, cell with vacuum): 27 s on 32 vCPUs (Intel Xeon).", "HSE06 single point with band energies (14 atoms, 45 k-points, bands at 4 k-points, spin-polarised): 29 s on 16 vCPUs (AMD EPYC).", "HSE06 single point, with its SCF unconverged (112 atoms, 4 k-points, spin-polarised, cell with vacuum): 2.2 h on 32 vCPUs (Intel Xeon).", "HSE06 single point, out of memory (112 atoms, 4 k-points, spin-polarised, cell with vacuum): 2.7 min on 16 vCPUs (Intel Xeon).", "Together these used 443 vCPU-hours.", "These runs were for 4 cuts of its faces together."]}}